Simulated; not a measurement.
{"formula": "Ca5FeSi6O18", "space_group": "P-1", "property": "band gap", "method": {"name": "HSE06, without phonons or spin–orbit coupling", "program": "dft", "known_error": "In our tests on 44 magnetic insulators of 3d metals, HSE06 missed the measured gap, mostly an edge of absorption, by 0.7 eV on average, and was usually too wide."}, "notes": ["The least direct gap is taken within one spin.", "Excitations within a partly filled d shell can absorb light far below this gap.", "Coordinates of k are in the reciprocal axes of the conventional cell.", "The remaining notes are on the crystal's structure and ground state.", "r²SCAN+U can choose the wrong magnetic order, or give one to a crystal that really has none."], "caution": "The crystal's structure or ground state is in some doubt; see the notes after the results.", "structure": {"cell": {"a": 7.253, "b": 7.854, "c": 7.865, "alpha": 88.86, "beta": 62.75, "gamma": 76.49}, "sites": [["Ca", "1a", 0, 0, 0], ["Ca", "2i", 0.2051, 0.7012, 0.2544], ["Ca", "2i", 0.3087, 0.3003, 0.7491], ["Fe", "1d", 0.5, 0, 0], ["Si", "2i", 0.0335, 0.3104, 0.2268], ["Si", "2i", 0.2494, 0.1026, 0.4546], ["Si", "2i", 0.4109, 0.6936, 0.7633], ["O", "2i", 0.0221, 0.5146, 0.2114], ["O", "2i", 0.0619, 0.2365, 0.4134], ["O", "2i", 0.1319, 0.0997, 0.6846], ["O", "2i", 0.1934, 0.7268, 0.7391], ["O", "2i", 0.2143, 0.1808, 0.0368], ["O", "2i", 0.3423, 0.8112, 0.9589], ["O", "2i", 0.3622, 0.9275, 0.307], ["O", "2i", 0.4245, 0.2207, 0.4201], ["O", "2i", 0.4938, 0.5126, 0.2473]], "relaxed_in": "r²SCAN+U (U = 2.5 eV on Fe)", "starting_structure": "a calculated one from the Open Quantum Materials Database"}, "values": {"band_gap_eV": 4.03, "gap_type": "between opposite spins", "valence_top_at": "zone-boundary point k = (0.5, 0.5, 0)", "conduction_bottom_at": "Γ", "least_direct_gap_eV": 4.06, "least_direct_gap_at": "Γ", "sizes_of_the_largest_moments_within_atomic_spheres_μB": {"Fe": 3.52}}, "ground_state": {"method": "r²SCAN+U", "program": "dft", "energy_above_hull_meV_per_atom": 1, "band_gap_eV": 3.5, "magnetic_order": "ferromagnetic", "kind_of_order_is_decided_in_this_method": false}, "notes_on_the_results": {"notes": ["The valence top is in the minority spin, and the conduction bottom in the other.", "The remaining notes are on the crystal's structure and ground state.", "The magnetic order is undecided, since the lowest states are too close to rank with confidence. The spins lie 7.3 Å or more apart and hardly couple, so they would be paramagnetic at all but the lowest temperatures."]}, "run_times": {"this_property": ["HSE06 single point with band energies (30 atoms, 18 k-points, bands at 1 k-point, spin-polarised): 84 s on 16 vCPUs (AMD EPYC)."]}}